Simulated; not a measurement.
{"formula": "SiH4Te", "space_group": "Amm2", "property": "orbital make-up of the electronic states", "method": {"name": "r²SCAN+rVV10, with Löwdin's projections of the states", "program": "our DFT code", "known_error": "In our tests on 61 crystals, our DFT code and VASP agreed within 0.05 eV on a centre and 1 point on a share nine times in ten, but another choice of orbitals often changes a share by 10 to 60% of itself, and typically moves a centre by 0.1 eV, or by 0.3 for an early metal's d and 0.7 for a metal's p."}, "notes": ["Our DFT code projects the states on free atoms' orbitals, made orthogonal by Löwdin's method, and our own script averages over energy, so counts and shares are approximate.", "A shell's centre is the mean energy of the middle 80% of its filled states, over all its element's atoms, and its marks are the means around their 10% and 90% points. Its count includes its share of the bonds, so a formally empty shell has one too.", "Energies are from the valence-band top, and states are counted down to −12 eV, or −17 for Si 3p, Te 5s and Te 5p. A shell may have gaps between its marks, so its centre is a mean and needn't be a level. Weight in a distant band can pull a mark far out, and the centre too.", "The shares of the highest filled and the lowest empty state are means over any states that are degenerate with them. Those within 0.3 eV can differ, since a flatter band nearby can outweigh that state.", "These states are calculated without spin–orbit coupling, which would split Te 5p.", "The remaining notes are on the crystal's structure and ground state.", "The gap in r²SCAN+rVV10 is typically 20 to 30% too narrow, by our tests."], "caution": "Some of these results are doubtful; see the notes after them.", "structure": {"cell": {"a": 3.817, "b": 7.362, "c": 7.828}, "sites": [["Si", "2a", 0, 0, 0], ["H", "4d", 0, 0.1655, 0.1079], ["H", "4e", 0.5, 0.0508, 0.337], ["Te", "2b", 0.5, 0, 0.7922]], "relaxed_in": "r²SCAN+rVV10", "starting_structure": "a calculated one from the Alexandria database"}, "values": {"filled_shells": {"Si 3p": {"electrons_per_atom": 2.4, "centre_eV": null, "lower_mark_eV": null, "upper_mark_eV": -1.9}, "H 1s": {"electrons_per_atom": 1.0, "centre_eV": -4.99, "lower_mark_eV": -7.6, "upper_mark_eV": -2.5}, "Te 5s": {"electrons_per_atom": 1.8, "centre_eV": -10.31, "lower_mark_eV": -11.8, "upper_mark_eV": -5.1}, "Te 5p": {"electrons_per_atom": 4.3, "centre_eV": -1.66, "lower_mark_eV": -4.9, "upper_mark_eV": -0.3}}, "shares_within_0.3_eV_of_the_valence_band_top_percent": {"Te 5p": 89, "H 1s": 8, "the rest": 2}, "shares_within_0.3_eV_of_the_conduction_band_bottom_percent": {"Si 3p": 28, "Te 5p": 25, "Te 5s": 8, "H 1s": 7, "the rest": 32}, "shares_of_the_highest_filled_state_percent": {"Te 5p": 78, "H 1s": 19, "the rest": 2}, "shares_of_the_lowest_empty_state_percent": {"Te 5p": 31, "H 1s": 19, "Si 3p": 5, "the rest": 45}}, "ground_state": {"method": "r²SCAN+rVV10", "program": "our DFT code", "energy_above_hull_meV_per_atom": 31, "magnetic_order": "none"}, "notes_on_the_results": {"notes": ["Part of Si 3p lies far down, among the s bands, which pull its lower mark down to −8.6 eV, and can pull its centre too, which comes out at −3.74 eV, so neither is given as a value.", "The rest of the states lies in shells that aren't named, such as most elements' outer s, or in no orbital, as between the atoms. At the lowest empty state it is so large that the named shells are a poor description.", "The remaining notes are on the crystal's structure and ground state.", "The crystal's relaxation began in space group Cm with 6 atoms in the primitive cell, and ended within 0.03 Å of the higher symmetry of space group Amm2."]}, "run_times": {"this_property": ["Our DFT code, r²SCAN+rVV10 single point with density of states (6 atoms, 175 k-points, 1,815-point k-mesh for the density of states): 8 s on 16 vCPUs (AMD EPYC)."]}}